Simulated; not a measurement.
{"formula": "RbH5P2O8", "space_group": "C2/c", "property": "electronic permittivity and Born charges", "method": {"name": "HSE06 perturbation theory, with the ions held, on the structure from r²SCAN", "program": "dft", "known_error": "In our tests of HSE06 on 19 crystals without moments, the electronic permittivity was typically 2% from the measured one, and at worst 35% too low, but no tested crystal was molecular or hydrogen-bonded."}, "notes": ["The indices and the reflectance, at normal incidence, hold well below the gap and above the vibrations, and the polarisability is by Clausius and Mossotti's relation. A single permittivity is a mean over directions, and the single index and the reflectance follow from the mean electronic permittivity. The principal indices are listed lowest first, and the birefringence is their spread.", "Tensors have x along a and y in the plane of a and b, and a Born tensor is that of the atom at its site's listed position, with a row for each direction of the field. An element's sites are numbered in the structure's order.", "The remaining notes are on the crystal's structure and ground state.", "The gap in r²SCAN is typically 20 to 30% too narrow, by our tests."], "caution": "Some of these results are doubtful; see the notes after them.", "structure": {"cell": {"a": 10.263, "b": 7.778, "c": 9.578, "beta": 102.03}, "sites": [["Rb", "4a", 0, 0, 0], ["H", "4e", 0, 0.304, 0.25], ["H", "8f", 0.1574, 0.4599, 0.4804], ["H", "8f", 0.181, 0.2619, 0.8209], ["P", "8f", 0.1822, 0.4469, 0.1981], ["O", "8f", 0.0819, 0.2994, 0.1777], ["O", "8f", 0.1497, 0.4153, 0.5766], ["O", "8f", 0.179, 0.1311, 0.8136], ["O", "8f", 0.1897, 0.4573, 0.8368]], "relaxed_in": "r²SCAN", "starting_structure": "a calculated one from the Materials Project"}, "values": {"electronic_permittivity": 2.18, "refractive_index": 1.48, "principal_refractive_indices": [1.447, 1.484, 1.503], "birefringence": 0.057, "reflectance_below_the_gap": 0.037, "electronic_polarisability_Å3_per_formula_unit": 12.6, "electronic_permittivity_tensor": [[2.15, 0, -0.08], [0, 2.2, 0], [-0.08, 0, 2.2]], "born_charges_e": [{"site": "Rb", "mean": 1.27, "tensor": [[1.28, 0.1, 0.05], [0.07, 1.28, 0.1], [0.07, 0.06, 1.23]]}, {"site": "H1", "mean": 1.09, "tensor": [[2.18, 0, -1.2], [0, 0.28, 0], [-0.79, 0, 0.81]]}, {"site": "H2", "mean": 0.78, "tensor": [[0.5, 0.13, -0.32], [0.06, 0.31, -0.11], [-0.41, -0.38, 1.53]]}, {"site": "H3", "mean": 0.83, "tensor": [[0.31, -0.31, -0.02], [-0.05, 1.87, 0.07], [-0.01, -0.07, 0.3]]}, {"site": "P", "mean": 3.22, "tensor": [[3.18, 0.33, -0.03], [-0.3, 3.18, 0.35], [-0.13, -0.08, 3.3]]}, {"site": "O1", "mean": -1.6, "tensor": [[-2.27, -0.59, 0.47], [-0.34, -1.39, -0.17], [0.35, -0.05, -1.14]]}, {"site": "O2", "mean": -1.35, "tensor": [[-0.83, 0.01, 0.19], [-0.04, -1.11, -0.29], [0.17, -0.33, -2.11]]}, {"site": "O3", "mean": -1.44, "tensor": [[-1.61, 0.45, 0.1], [0.53, -1.83, -0.1], [0.1, 0.04, -0.87]]}, {"site": "O4", "mean": -1.62, "tensor": [[-1.01, 0.21, 0.18], [-0.04, -1.82, 0.4], [0.29, 0.25, -2.04]]}]}, "ground_state": {"method": "r²SCAN", "program": "dft", "energy_above_hull_meV_per_atom": 0, "magnetic_order": "none"}, "notes_on_the_results": {"notes": ["The structure's stability wasn't tested in HSE06. In r²SCAN a vibration at Γ is imaginary, at 418i cm⁻¹."]}, "run_times": {"this_property": ["HSE06 single point (32 atoms, 9 k-points): 7 s on 16 vCPUs (AMD EPYC).", "HSE06 DFPT permittivity and Born charges with their ground state (32 atoms, 9 k-points, further k-points of its own for the field's response): 66 s on 16 vCPUs (Intel Xeon).", "Together these used 19 vCPU-minutes."]}}